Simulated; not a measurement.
{"reaction": "PMe2Et → PMe2 + Et", "what": "Loss of Et from ethyldimethylphosphine as a radical, in the gas", "ligands": {"Me": "methyl", "Et": "ethyl"}, "about": "Each species is calculated as one uncharged molecule in vacuum, in its lowest form found, whatever its form in a real solid, liquid or vapour. Molecules are chosen to fill series, and some have never been made.", "series": ["Loss of Et from MMe2Et as a radical, in the gas", "Loss of X from PMe2X as a radical, in the gas", "Loss of Et from PEtZ2 as a radical, in the gas"], "method": {"program": "The DFT code, in Gaussian basis sets, with all electrons and scalar relativity (X2C).", "structures": "Shapes, conformers and spins were searched with the learned potential OrbMol-v2. The lowest few of each spin were then relaxed in PBE0-D3(BJ), which also gave the harmonic vibrations. That used x2c-TZVPPall on C and H, and the energies' basis on other atoms.", "energies": "Single points on those structures, each with a search for lower electronic states, in x2c-TZVPPall (quadruple zeta from K on) with added diffuse functions, and with no counterpoise correction. Open shells are unrestricted, and so is a singlet where that lowers it. Each species has the spin that is lowest in ωB97M-V, which is the main method. ωB97M(2) is a double hybrid.", "CCSD(T)": "On restricted Hartree–Fock orbitals, in x2c-TZVPPall, plus MP2's change on going to x2c-QZVPPall with added diffuse functions. Hf to Hg instead have cc-pwCVTZ-PP and cc-pwCVQZ-PP, with core potentials. The valence is correlated, with any shells just under it, and the rest is frozen. It isn't extrapolated to a complete basis.", "thermal_terms": "An ideal gas at 1 bar, of rigid rotors with PBE0-D3(BJ)'s unscaled harmonic vibrations. The entropy of modes under about 100 cm⁻¹ is damped by Grimme's formula. Only one conformer counts, so entropies and free energies of floppy molecules are rough. All the methods share these terms, and the spin–orbit shift.", "charges_and_bond_orders": "Intrinsic charges and spin populations come from the DFT code's own form of intrinsic atomic orbitals, and bond orders are Wiberg–Mayer indices in similar orbitals.", "spin_orbit_coupling": "Only degenerate radicals' first-order lowering is counted, from their PBE0 orbitals, or for a free atom from the DFT code's built-in PBE atom."}, "check_against_measurements": "On 36 measured main-group bond enthalpies (nearly all to H, halogens or alkyls, and none of them to Ga or In), ωB97M-V is off by a mean of 10 kJ/mol (3.1%), and passes the marks that were set beforehand. Its changes between like molecules are 18% off, and 40 of the 40 clear ones have the right sign. The other methods' mean errors are PBE0-D3(BJ) 4.7% on 39, r²SCAN-D4 5.4% on 39, ωB97M(2) 3.3%, CCSD(T) 3.3% on 38. Cases that the two ωB97M functionals were probably fitted to don't count for those.", "check_of_the_search": "Of 139 random reactions that were searched again, with 2.5 times the effort and other random starts, 0 of 263 species and 2 of 32 saddles came out over 4 kJ/mol lower. The largest fall in a barrier was 41 kJ/mol (13%). The reaction enthalpies moved by a mean of 0.1 kJ/mol (0.04%). That leaves out 1 whose repeat hadn't ended.", "products_less_reactants": {"enthalpy_at_298_K_kJ_per_mol": {"ωB97M-V": 301.1, "PBE0-D3(BJ)": 286.1, "r²SCAN-D4": 267.0, "ωB97M(2)": 305.0, "CCSD(T)": 297.1}, "agreement": "The 5 values agree on its sign. They span 38 kJ/mol, or 13% of ωB97M-V's.", "its_parts_kJ_per_mol": {"ωB97M-V electronic energy": 317.9, "spin–orbit shift": 0.0, "PBE0-D3(BJ) zero-point energy": -22.0, "heating to 298 K": 5.2}, "PBE0-D3(BJ)_entropy_at_298_K_J_per_mol_K": 188, "ωB97M-V_Gibbs_energy_at_1_bar_kJ_per_mol": {"298 K": 245, "500 K": 207, "700 K": 169}, "D3(BJ)_dispersion's_part_of_PBE0's_value_kJ_per_mol": 11.7}, "the_broken_bond_in_PBE0-D3(BJ)": {"ligand": "Et", "distances_Å": {"P–C": 1.847}, "bond_order": 0.96, "relaxed_force_constant_N_per_m": 279, "ligand's_intrinsic_charge_e": -0.17, "ligand's_Bader_charge_e": -0.5, "electronic_energy_to_part_the_unrelaxed_fragments_kJ_per_mol": 337, "their_relaxation_afterwards_kJ_per_mol": {"the rest": -1, "the ligand": -33}}, "ceilings_on_the_rate": {"method": "A rough ceiling, as no path was searched: the equilibrium constant, times the rate at which the two products would rejoin if every collision of hard spheres 5 Å across did so, and at most kT/h. A barrier to rejoining, a change of spin or the need to line up makes the real rate lower, perhaps by powers of ten. It's the forward rate alone, in the high-pressure limit, so a small molecule at a reactor's pressure can be far slower, and a surface far faster. The rates aren't checked against measurements, and an error of 10 kJ/mol changes one 8-fold at 300 °C. The methods share their entropies, whose error can be tenfold too, and isn't in the spread.", "200 °C": {"log10_of_the_rate_per_s": {"ωB97M-V": -13.4, "PBE0-D3(BJ)": -11.8, "r²SCAN-D4": -9.7, "ωB97M(2)": -13.9, "CCSD(T)": -13.0}, "spread_across_methods_in_powers_of_ten": 4.2, "in_ωB97M-V": {"set_by": "the products' parting", "ΔH_kJ_per_mol": 301, "log10_of_the_prefactor_of_exp(−ΔH/RT)_per_s": 19.8}}, "300 °C": {"log10_of_the_rate_per_s": {"ωB97M-V": -7.7, "PBE0-D3(BJ)": -6.3, "r²SCAN-D4": -4.6, "ωB97M(2)": -8.0, "CCSD(T)": -7.3}, "spread_across_methods_in_powers_of_ten": 3.5, "in_ωB97M-V": {"set_by": "the products' parting", "ΔH_kJ_per_mol": 301, "log10_of_the_prefactor_of_exp(−ΔH/RT)_per_s": 19.7}}, "400 °C": {"log10_of_the_rate_per_s": {"ωB97M-V": -3.6, "PBE0-D3(BJ)": -2.5, "r²SCAN-D4": -1.0, "ωB97M(2)": -3.9, "CCSD(T)": -3.3}, "spread_across_methods_in_powers_of_ten": 2.9, "in_ωB97M-V": {"set_by": "the products' parting", "ΔH_kJ_per_mol": 300, "log10_of_the_prefactor_of_exp(−ΔH/RT)_per_s": 19.7}}}, "species": [{"species": "PMe2Et", "name": "ethyldimethylphosphine", "formula": "C4H11P", "spin": "singlet", "starts_relaxed": {"by the learned potential": 24, "by DFT, until clearly higher": 2}, "in_PBE0-D3(BJ)": {"bonds_to_the_centre": [{"ligand": "Me", "count": 2, "distances_Å": {"P–C": 1.84}, "bond_order": 0.98, "relaxed_force_constant_N_per_m": 289, "ligand's_intrinsic_charge_e": -0.19}, {"ligand": "Et", "count": 1, "distances_Å": {"P–C": 1.847}, "bond_order": 0.96, "relaxed_force_constant_N_per_m": 279, "ligand's_intrinsic_charge_e": -0.17}], "angles_degrees": {"C–P–C": [99, 100]}, "centre's_charge_e": {"intrinsic": 0.56, "Bader": 1.53}, "dipole_moment_D": 1.31, "highest_filled_level_eV": -6.3, "orbital_gap_eV": 6.14, "zero_point_energy_kJ_per_mol": 370.9, "entropy_at_298_K_J_per_mol_K": 360, "strongest_harmonic_infrared_bands_[cm⁻¹,km/mol]": [[955, 24], [1466, 22], [3030, 50], [3047, 29], [3121, 74]], "atoms_Å": "P 0.000 0.000 0.000; C 0.812 0.217 -1.637; H 0.047 0.374 -2.399; H 1.500 1.067 -1.645; H 1.361 -0.687 -1.903; C -0.631 1.711 0.242; H 0.148 2.463 0.093; H -1.032 1.812 1.252; H -1.445 1.901 -0.459; C 2.333 -1.179 1.041; C 1.480 0.079 1.103; H 3.165 -1.127 1.745; H 2.757 -1.327 0.046; H 1.743 -2.066 1.283; H 1.102 0.225 2.118; H 2.075 0.965 0.853"}}, {"species": "PMe2", "name": "dimethylphosphorus", "formula": "C2H6P", "spin": "doublet", "⟨S²⟩_in_ωB97M-V": 0.753, "starts_relaxed": {"by the learned potential": 16, "by DFT, until clearly higher": 1}, "in_PBE0-D3(BJ)": {"bonds_to_the_centre": [{"ligand": "Me", "count": 2, "distances_Å": {"P–C": 1.839}, "bond_order": 1.02, "relaxed_force_constant_N_per_m": 285, "ligand's_intrinsic_charge_e": -0.17}], "angles_degrees": {"C–P–C": [98]}, "centre's_charge_e": {"intrinsic": 0.34, "Bader": 1.01}, "centre's_intrinsic_spin_population": 0.97, "dipole_moment_D": 1.52, "highest_filled_level_eV": -5.94, "orbital_gap_eV": 3.81, "zero_point_energy_kJ_per_mol": 193.1, "entropy_at_298_K_J_per_mol_K": 293, "strongest_harmonic_infrared_bands_[cm⁻¹,km/mol]": [[718, 21], [967, 27], [1459, 22], [3030, 22], [3103, 15]], "atoms_Å": "P 0.000 0.000 0.000; C 0.549 -0.385 -1.713; H -0.306 -0.633 -2.349; H 1.062 0.476 -2.142; H 1.233 -1.237 -1.720; C -0.792 -1.613 0.393; H -1.197 -1.593 1.405; H -0.068 -2.429 0.323; H -1.608 -1.826 -0.304"}}, {"species": "Et", "name": "ethyl radical", "formula": "C2H5", "smiles": "[CH2]C", "spin": "doublet", "⟨S²⟩_in_ωB97M-V": 0.753}], "run_times": ["search over shapes, conformers and spins, with the learned potential OrbMol-v2, 3 runs (7 to 16 atoms): 14 to 47 s each on 4 vCPUs (AMD EPYC, Intel Xeon).", "PBE0-D3(BJ) relaxations and vibrations, in the DFT code, 3 runs (7 to 16 atoms): 20 to 78 s each on 4 vCPUs (AMD EPYC).", "single points in four functionals, with PBE0's charges and bond orders, in the DFT code, 3 runs (7 to 16 atoms): 19 to 75 s each on 4 vCPUs (AMD EPYC).", "CCSD(T) in a triple-zeta basis, and MP2 in a quadruple-zeta one, in the DFT code (16 atoms): 44 s on 16 vCPUs (AMD EPYC).", "CCSD(T) in a triple-zeta basis, and MP2 in a quadruple-zeta one, in the DFT code (9 atoms): 36 s on 8 vCPUs (AMD EPYC).", "CCSD(T) in a triple-zeta basis, and MP2 in a quadruple-zeta one, in the DFT code (7 atoms): 9 s on 4 vCPUs (AMD EPYC).", "PBE0-D3(BJ) single points of the two unrelaxed fragments, in the DFT code (9 atoms): 4 s on 4 vCPUs (AMD EPYC)."]}